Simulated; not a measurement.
{"formula": "SrMoO4", "space_group": "C2/m", "property": "refractive index and optical absorption", "method": {"name": "r²SCAN by independent particles, moved to HSE06's gap, without excitons, local fields, phonons or spin–orbit coupling", "program": "dft", "known_error": "In our tests on 54 crystals with direct gaps over 1.2 eV, it missed the refractive index measured below the gap by 3% on average, while Abbe numbers were about a quarter too high, and absorption near the edge was often only half the measured."}, "notes": ["The onsets share the error of HSE06's gap. In our tests on 35 oxides of early transition metals to which it gave over 4 eV, HSE06's gap was always wider than the measured one, mostly an edge of absorption, by 1.0 eV on average.", "The remaining notes are on the crystal's structure and ground state.", "In a wide-gap oxide of Ti, V, Nb, Ta, Mo or W, the gap in r²SCAN is typically 0 to 15% below the measured edge of absorption, by our tests."], "structure": {"cell": {"a": 11.4, "b": 10.529, "c": 7.698, "beta": 99.73}, "sites": [["Sr", "4g", 0, 0.1948, 0], ["Sr", "4i", 0.2219, 0, 0.3614], ["Mo", "4h", 0, 0.2468, 0.5], ["Mo", "4i", 0.266, 0, 0.8927], ["O", "4i", 0.146, 0, 0.0224], ["O", "4i", 0.2045, 0, 0.6688], ["O", "8j", 0.0502, 0.1551, 0.3308], ["O", "8j", 0.1171, 0.3418, 0.6035], ["O", "8j", 0.1485, 0.3631, 0.055]], "relaxed_in": "r²SCAN", "starting_structure": "a guess, made by putting other elements into another crystal's structure, and relaxing or resizing it with learned potentials"}, "values": {"refractive_index_at_long_wavelengths": 1.79, "electronic_permittivity": 3.19, "refractive_index_at_589_nm": 1.82, "refractive_index_at_589_nm_by_polarisation": {"at 31° from a": 1.8, "along b": 1.82, "at 41° from c": 1.85}, "birefringence_at_long_wavelengths": 0.044, "birefringence_at_589_nm": 0.047, "abbe_number": 33, "onset_of_direct_absorption_at_1_per_μm_eV": 5.87, "onset_above_band_gap_eV": 0.23, "onset_of_direct_absorption_at_10_per_μm_eV": 5.99, "direct_absorption_at_589_nm_per_μm": 0, "efficiency_of_an_ideal_solar_cell_0.5_μm_thick_by_direct_absorption_percent": 0.0}, "measured": ["Measured on SrMoO4 (I41/a): refractive index 1.91 (at 589 nm).", "Measured on SrMoO4 (I41/a): refractive index 1.866 (at 1800 nm, in the basal plane, minimum deviation in a prism).", "Measured on SrMoO4 (scheelite, I41/a): refractive index 1.94 (single crystal).", "Measured on SrMoO4 (I41/a): refractive index 1.921 (at 589 nm, in the basal plane)."], "ground_state": {"method": "r²SCAN", "program": "dft", "energy_above_hull_meV_per_atom": 100, "magnetic_order": "none"}, "notes_on_the_results": {"notes": ["Every transition is moved up by 1.09 eV, which makes the least direct gap 5.64 eV, as in HSE06. That is also its band gap.", "The transition across r²SCAN's least direct gap, at Γ, is forbidden or nearly so: its Kane energy 2|p|²/m is under 0.01 eV. The first transition at that point whose mean Kane energy is 1 eV or more lies 0.50 eV higher.", "The polarisations' onsets lie close together: their spread, from where one reaches 1 per μm to where all do, is 0.06 eV.", "Up to 13 eV, the mean ε₂, smoothed by 0.1 eV, has peaks of 7.7 at 6.4 eV, 4.0 at 8.4 eV, 4.9 at 9.5 eV and 3.8 at 11.2 eV.", "The remaining notes are on the crystal's structure and ground state.", "The crystal lies 100 meV per atom above another structure of this formula, one from the Materials Project in space group I4_1/a."]}, "run_times": {"this_property": ["HSE06 single point with band energies (24 atoms, 12 k-points, bands at 3 k-points): 21 s on 16 vCPUs (AMD EPYC).", "r²SCAN single point with independent-particle optics (24 atoms, 48 k-points, 12-point k-mesh for the optics, 225 bands, k·p interpolation between the k-points): 3.9 min on 4 vCPUs (AMD EPYC).", "r²SCAN single point with independent-particle optics (24 atoms, 48 k-points, 1 k-point for the optics, 93 empty bands): 20 s on 16 vCPUs (AMD EPYC).", "Together these used 26 vCPU-minutes."]}}